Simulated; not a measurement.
{"formula": "GaCr3S6", "space_group": "P3m1", "property": "relaxed structure and formation energy", "method": {"name": "r²SCAN", "program": "dft", "known_error": "On magnetic metals in our tests, it missed measured formation enthalpies by 0.08 eV per atom and volumes by 2% on average. Its competing phases and elements may have used any of our builds. Put on one zero, their energies agreed within 0.13 meV per atom in nine of ten, but about one magnetic run in fifty ended in another state."}, "notes": ["A learned potential took the relaxation's first steps, and DFT finished it. No distortion of lower symmetry was looked for, except any that an order of spins or orbitals brings, so the crystal may be unstable against one.", "The hull is built from a list of measured and predicted phases of these elements, in the same method. Most of those were relaxed by a learned potential and then loosely by DFT, which in a few left the potential's cell as it was.", "In our tests the cohesive energies of 22 transition metals missed by 0.4 eV per atom on average, and a compound carries its elements' errors in proportion.", "A label such as Ga1 counts that element's sites, in the structure's order.", "Our list of phases has no other structure of this formula, so none was compared.", "The relaxed crystal is itself among the listed phases, one from the Materials Project.", "r²SCAN can give a metal moments that are too large, or that the real one lacks, and can choose the wrong order."], "caution": "Some of these results are doubtful; see the notes after them.", "structure": {"cell": {"a": 7.043, "c": 17.171}, "sites": [["Ga", "1a", 0, 0, 0], ["Ga", "1a", 0, 0, 0.2554], ["Ga", "1b", "1/3", "2/3", 0.3374], ["Ga", "1c", "2/3", "1/3", 0.6774], ["Cr", "1a", 0, 0, 0.625], ["Cr", "1b", "1/3", "2/3", 0.9469], ["Cr", "1c", "2/3", "1/3", 0.2987], ["Cr", "3d", 0.1765, 0.8235, 0.7993], ["Cr", "3d", 0.5021, 0.4979, 0.1258], ["Cr", "3d", 0.8375, 0.1625, 0.4677], ["S", "1a", 0, 0, 0.3873], ["S", "1a", 0, 0, 0.8702], ["S", "1b", "1/3", "2/3", 0.2029], ["S", "1b", "1/3", "2/3", 0.7217], ["S", "1c", "2/3", "1/3", 0.0543], ["S", "1c", "2/3", "1/3", 0.5393], ["S", "3d", 0.1554, 0.8446, 0.5426], ["S", "3d", 0.1792, 0.8208, 0.0463], ["S", "3d", 0.4939, 0.5061, 0.8765], ["S", "3d", 0.5102, 0.4898, 0.3822], ["S", "3d", 0.8217, 0.1783, 0.2096], ["S", "3d", 0.8456, 0.1544, 0.7164]], "relaxed_in": "r²SCAN", "before_relaxation": {"source": "a calculated one from the Materials Project", "space_group": "P3m1", "cell": {"a": 7.042, "c": 17.271}, "sites": [["Ga", "1a", 0, 0, 0], ["Ga", "1a", 0, 0, 0.2558], ["Ga", "1b", "1/3", "2/3", 0.3383], ["Ga", "1c", "2/3", "1/3", 0.6753], ["Cr", "1a", 0, 0, 0.6243], ["Cr", "1b", "1/3", "2/3", 0.9535], ["Cr", "1c", "2/3", "1/3", 0.2979], ["Cr", "3d", 0.1761, 0.8239, 0.7974], ["Cr", "3d", 0.5026, 0.4974, 0.1274], ["Cr", "3d", 0.8379, 0.1621, 0.4677], ["S", "1a", 0, 0, 0.3876], ["S", "1a", 0, 0, 0.8698], ["S", "1b", "1/3", "2/3", 0.2038], ["S", "1b", "1/3", "2/3", 0.7201], ["S", "1c", "2/3", "1/3", 0.0554], ["S", "1c", "2/3", "1/3", 0.5388], ["S", "3d", 0.1554, 0.8446, 0.5424], ["S", "3d", 0.178, 0.822, 0.0486], ["S", "3d", 0.489, 0.511, 0.8767], ["S", "3d", 0.5113, 0.4887, 0.3824], ["S", "3d", 0.8216, 0.1784, 0.2103], ["S", "3d", 0.8451, 0.1549, 0.7155]]}}, "values": {"formation_energy_eV_per_atom": -0.991, "energy_above_hull_meV_per_atom": 5, "cohesive_energy_eV_per_atom": 4.09, "band_gap_eV": 0.0, "states_at_fermi_level_per_eV_per_atom": 0.06, "unenhanced_sommerfeld_coefficient_mJ_per_K2_per_mol_of_atoms": 0.15, "density_g_per_cm3": 3.76, "volume_Å3_per_atom": 18.44, "magnetic_order": "ferrimagnetic", "kind_of_order_is_decided_in_this_method": false, "net_moment_μB_per_formula_unit": 1.5, "dimensions_of_bonding": 3, "is_polar": true, "nearest_neighbours_Å": {"Ga–S": 2.23, "Cr–S": 2.3}, "neighbours": {"Ga1, Ga2, Ga3 and Ga4": "4 S at 2.23 to 2.37 Å [GaS₄ tetrahedron]", "Cr1, Cr2, Cr3, Cr4, Cr5 and Cr6": "6 S at 2.30 to 2.54 Å [CrS₆ octahedron, uneven bonds, angles 80 to 96°]", "S1, S2, S3, S6, S8, S10, S11 and S12": "1 Ga at 2.23 to 2.37 Å and 3 Cr at 2.39 to 2.54 Å", "S4, S5, S7 and S9": "3 Cr at 2.30 to 2.37 Å"}, "shortest_distances_of_other_pairs_Å": {"Cr–Cr": 3.18}, "lowest_mixture_of_other_formulas": [{"formula": "Cr2S3", "space_group": "R-3", "share_of_atoms": 0.5, "formation_energy_eV_per_atom": -1.044, "structure_is_from": "the Materials Project"}, {"formula": "GaCrS3", "space_group": "Pnma", "share_of_atoms": 0.5, "formation_energy_eV_per_atom": -0.949, "structure_is_by_analogy": true}], "energy_above_that_mixture_meV_per_atom": 5}, "notes_on_the_results": {"notes": ["The states at the Fermi level are averaged over about 0.1 eV. Its bands overlap so little that this average may be what gives it most of them, so they and the Sommerfeld coefficient are only rough.", "Through its 4 S, each Ga shares corners with 12 Cr. Through its 6 S, each Cr shares edges with 6 Cr, and corners with 3 to 6 Ga.", "The formation energy is relative to α-Ga, antiferromagnetic bcc Cr and orthorhombic S₈.", "The magnetic order is undecided, since the lowest states are too close to rank with confidence.", "It has no gap, as the valence and conduction bands overlap, by at least 0.05 eV.", "Its bands, in r²SCAN, touch or overlap only slightly, and that functional can close a real gap."]}, "run_times": {"relaxation_and_ground_state": ["The learned potential PET-OMat, first guess at the structure, which DFT may not use (40 atoms): 9 s on 4 vCPUs (Intel Xeon).", "r²SCAN single point, 65 runs: from 20 s (40 atoms, 72 k-points, light settings) to 2.8 min (80 atoms, 98 k-points, spin-polarised) on 16 vCPUs (AMD EPYC), summing to 53 min.", "r²SCAN relaxation, 9 runs (spin-polarised): from 51 s (40 atoms, 36 k-points, 6 steps) to 6.8 min (80 atoms, 98 k-points, 7 steps) on 16 vCPUs, summing to 20 min.", "r²SCAN single point with band energies, 3 runs (40 atoms, 196 k-points, spin-polarised): from 84 s (bands at 8 k-points) to 2.5 min (bands at 57 k-points) on 16 vCPUs (AMD EPYC), summing to 5.6 min.", "Together these used 21 vCPU-hours."]}}